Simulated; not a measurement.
{"formula": "AgOCN", "space_group": "P2_1/m", "property": "large polarons", "method": {"name": "r²SCAN+rVV10, by Fröhlich's model and Feynman's solution of it, from the band masses, the Born charges and the vibrations at Γ, with the response to a field in r²SCAN", "program": "dft", "known_error": "In our tests on six simple semiconductors and halides, the electrons' coupling lay within 20% of the value that follows from measurements in five (listed by Devreese, arXiv:cond-mat/0004497) and was half of it in CuCl (whose measured phonon we took from memory), and holes, edges of d or f bands and compounds of Pb, Bi or Po weren't tested."}, "notes": ["Masses are in electron masses, at the polar phonons' energy from each band edge, and α is the Fröhlich coupling. The model leaves out short-range forces, which can trap a carrier whatever its α.", "Here k is in the reciprocal vectors of the cell that is given.", "The remaining notes are on the crystal's structure and ground state.", "r²SCAN+rVV10 puts Cu's and Ag's filled d levels too high, so such a compound's gap is typically 0.6 to 1.1 eV too narrow, and can close."], "caution": "Some of these results are doubtful; see the notes after them.", "structure": {"cell": {"a": 3.275, "b": 6.113, "c": 5.605, "beta": 86.42}, "sites": [["Ag", "2a", 0, 0, 0], ["C", "2e", 0.3187, 0.25, 0.4239], ["O", "2e", 0.4404, 0.25, 0.6192], ["N", "2e", 0.2046, 0.25, 0.2248]], "relaxed_in": "r²SCAN+rVV10", "starting_structure": "a measured one from the Crystallography Open Database"}, "values": {"electron_frohlich_coupling": 5.81, "electron_polaron_binding_meV": null, "electron_polaron_mass_m_e": null, "hole_frohlich_coupling": 5.86, "hole_polaron_binding_meV": null, "hole_polaron_mass_m_e": null, "mean_longitudinal_polar_phonon_meV": 20}, "ground_state": {"method": "r²SCAN+rVV10", "program": "dft", "energy_above_hull_meV_per_atom": 241, "magnetic_order": "none"}, "notes_on_the_results": {"notes": ["ε∞ is 3.47 and ε₀ is 7.01, and 1/ε∞ − 1/ε₀, as a mean over directions, is 0.148. The longitudinal polar modes that screen most lie between 8 and 72 meV. One mean stands for them only roughly.", "Electrons, at Γ: the conductivity mass is 1.6, and α uses ⟨√m⟩² = 1.7. Summed over the polar modes, α is 5.81, and with a mean phonon of 19 meV the length √(ħ/2mω) is 11.0 Å. The polaron is bound by 123 meV, and its mass is 9.7. The polaron's binding and mass count as no value, since so strongly coupled a carrier may well trap itself and hop, which a large polaron's model doesn't describe.", "Holes, at a point near k = (0.37, 0, −0.22): the conductivity mass is 1.5, and α uses ⟨√m⟩² = 1.7. Summed over the polar modes, α is 5.86, and with a mean phonon of 20 meV the length √(ħ/2mω) is 10.5 Å. The polaron is bound by 129 meV, and its mass is 16. With the band's anisotropy, the coupling is taken to add to the polaron's mass as α = 6.59 would in a round band. By direction and band, the masses run from about 1.1 to 5.8 or more, so one mass stands for them only roughly. The polaron's binding and mass count as no value, since so strongly coupled a carrier may well trap itself and hop, which a large polaron's model doesn't describe.", "The remaining notes are on the crystal's structure and ground state.", "Its volume ends 6% smaller than in the measured structure from which it began. The calculation leaves out thermal and zero-point expansion.", "Learned potentials relaxed some other structures of this formula and put them higher, and DFT didn't calculate them, so one may still be lower."]}, "run_times": {"this_property": ["r²SCAN+rVV10 finite-difference Γ-point phonons with their ground state (8 atoms, 84 k-points): 70 s on 16 vCPUs (AMD EPYC).", "r²SCAN DFPT permittivity and Born charges with their ground state (8 atoms, 84 k-points): 19 s on 16 vCPUs (AMD EPYC).", "r²SCAN+rVV10 single point with band energies, 5 runs (8 atoms, 84 k-points): from 5 s (bands at 10 k-points) to 12 s (bands at 105 k-points) on 4 vCPUs (AMD EPYC), summing to 40 s.", "r²SCAN+rVV10 single point with band energies (8 atoms, 84 k-points, bands at 197 k-points): 3 s on 16 vCPUs (AMD EPYC).", "Together these used 27 vCPU-minutes."]}}